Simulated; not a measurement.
{"formula": "Be4WO7", "space_group": "F-43m", "property": "electric field gradients and quadrupole couplings", "method": {"name": "r²SCAN", "program": "dft", "known_error": "In our tests on 74 crystals, 83 quadrupole couplings of various elements lay typically 10% from the measured ones, and within 25% four times in five, though small ones can be far off."}, "notes": ["The gradients are for atoms at rest. Vzz is the tensor's principal value of largest size. A coupling is the size of eQVzz/h, for the isotope's tabulated quadrupole moment Q (Stone, IAEA, INDC(NDS)-0833, 2021). A site's number counts its element's sites in the structure's order.", "Spin–orbit coupling is left out, which can move the gradients at and beside W. In our tests it moved some heavy elements' by next to nothing, and Bi's in Bi₂Se₃ by over half.", "The remaining notes are on the crystal's structure and ground state.", "In a wide-gap oxide of Ti, V, Nb, Ta, Mo or W, the gap in r²SCAN is typically 0 to 15% below the measured edge of absorption, by our tests."], "values": {"sites": {"Be": {"Vzz_1e21_V_per_m2": 0.0}, "W": {"Vzz_1e21_V_per_m2": 0.0}, "O1": {"Vzz_1e21_V_per_m2": 0.0}, "O2": {"Vzz_1e21_V_per_m2": -3.51, "asymmetry": 0.39, "Vzz_axis": "along ⟨110⟩", "isotope": "17O", "quadrupole_coupling_size_MHz": 2.17, "highest_NQR_line_MHz": 0.634}}}, "structure": {"cell": {"a": 7.59}, "sites": [["Be", "16e", 0.3744, 0.3744, 0.3744], ["W", "4a", 0, 0, 0], ["O", "4c", 0.25, 0.25, 0.25], ["O", "24f", 0.2527, 0, 0]], "relaxed_in": "r²SCAN", "starting_structure": "a calculated one, made by putting other elements into a structure from the Materials Project or the Crystallography Open Database and relaxing it with the learned potential PET-OMat"}, "ground_state": {"method": "r²SCAN", "program": "dft", "energy_above_hull_meV_per_atom": 36, "magnetic_order": "none"}, "notes_on_the_results": {"notes": ["By Löwdin's projections, O2's p orbital along the axis of Vzz holds 1.70 electrons, and the two across it 1.63 each on average. These counts move charge from anions to cations, so they compare only between sites with like neighbours, and to about 0.03 electron. In our tests an imbalance of under 0.2 electron followed the gradient poorly.", "At Be, Vzz is under 0.005 in size, and is counted as zero."]}, "run_times": {"this_property": ["r²SCAN single point with electric field gradients (12 atoms, 7×7×7 k-mesh): 4 s on 4 vCPUs (AMD EPYC).", "r²SCAN single point (12 atoms, 7×7×7 k-mesh): 6 s on 4 vCPUs (Intel Xeon).", "Together these used 40 vCPU-seconds."]}}